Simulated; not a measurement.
{"formula": "ZrTiAl4", "space_group": "F-43m", "property": "relaxed structure and formation energy", "method": {"name": "r²SCAN", "program": "dft", "known_error": "On alloys and other crystals with few anions or none in our tests, it missed measured formation enthalpies by 0.05 eV per atom and volumes by 1.5% on average. Its competing phases and elements may have used any of our builds. Put on one zero, their energies agreed within 0.13 meV per atom in nine of ten, but about one magnetic run in fifty ended in another state."}, "notes": ["A learned potential took the relaxation's first steps, and DFT finished it. No distortion of lower symmetry was looked for, except any that an order of spins or orbitals brings, so the crystal may be unstable against one.", "The hull is built from a list of measured and predicted phases of these elements, in the same method. Most of those were relaxed by a learned potential and then loosely by DFT, which in a few left the potential's cell as it was.", "In our tests the cohesive energies of 22 transition metals missed by 0.4 eV per atom on average, and a compound carries its elements' errors in proportion.", "The formation energy is relative to ω-Zr (lower in r²SCAN than its usual form), ω-Ti (lower in r²SCAN than its usual form) and fcc Al.", "Our list of phases has no other structure of this formula, so none was compared."], "caution": "Some of these results are doubtful; see the notes after them.", "values": {"formation_energy_eV_per_atom": -0.487, "energy_above_hull_meV_per_atom": 51, "cohesive_energy_eV_per_atom": 4.61, "band_gap_eV": 0.0, "states_at_fermi_level_per_eV_per_atom": 0.2, "unenhanced_sommerfeld_coefficient_mJ_per_K2_per_mol_of_atoms": 0.47, "density_g_per_cm3": 4.08, "volume_Å3_per_atom": 16.75, "magnetic_order": "none", "dimensions_of_bonding": 3, "is_polar": false, "nearest_neighbours_Å": {"Al–Al": 2.61, "Ti–Al": 3.06, "Zr–Al": 3.06}, "neighbours": {"Zr": "12 Al at 3.06 Å and 4 Ti at 3.20 Å", "Ti": "12 Al at 3.06 Å and 4 Zr at 3.20 Å", "Al": "6 Al at 2.61 Å, 3 Ti at 3.06 Å and 3 Zr at 3.06 Å [icosahedron]"}, "lowest_mixture_of_other_formulas": [{"formula": "TiAl2", "space_group": "I4_1/amd", "share_of_atoms": 0.5, "formation_energy_eV_per_atom": -0.471, "structure_is_from": "the Materials Project"}, {"formula": "ZrAl2", "space_group": "P6_3/mmc", "share_of_atoms": 0.5, "formation_energy_eV_per_atom": -0.607, "structure_is_from": "the Materials Project"}], "energy_above_that_mixture_meV_per_atom": 51}, "structure": {"cell": {"a": 7.38}, "sites": [["Zr", "4a", 0, 0, 0], ["Ti", "4c", 0.25, 0.25, 0.25], ["Al", "16e", 0.6249, 0.6249, 0.6249]], "relaxed_in": "r²SCAN", "before_relaxation": {"source": "a calculated one from the Alexandria database", "space_group": "F-43m", "cell": {"a": 7.409}, "sites": [["Zr", "4a", 0, 0, 0], ["Ti", "4c", 0.25, 0.25, 0.25], ["Al", "16e", 0.6249, 0.6249, 0.6249]]}}, "notes_on_the_results": {"notes": ["The states at the Fermi level are averaged over about 0.1 eV. Its bands overlap so little that this average may be what gives it most of them, so they and the Sommerfeld coefficient are only rough.", "Weak moments appear on a coarse mesh of k-points, but not on the finest.", "It has no gap, as the valence and conduction bands overlap, by at least 0.10 eV."]}, "run_times": {"relaxation_and_ground_state": ["The learned potential PET-MAD, first guess at the structure, which DFT may not use (6 atoms): 9 s on 4 vCPUs (AMD EPYC).", "r²SCAN single point, 13 runs: from 8 s (6 atoms, 7×7×7 k-mesh, light settings) to 40 s (12 atoms, 256 k-points, spin-polarised, light settings) on 4 vCPUs (Intel Xeon), summing to 3.8 min.", "r²SCAN relaxation, 2 runs (6 atoms, 7×7×7 k-mesh, spin-polarised, 4 steps): 28 s each on 4 vCPUs (Intel Xeon).", "r²SCAN single point with band energies, 4 runs (6 atoms, 432 k-points): from 7 s (bands at 11 k-points) to 33 s (bands at 261 k-points) on 4 vCPUs (Intel Xeon), summing to 72 s.", "Together these used 24 vCPU-minutes."]}}